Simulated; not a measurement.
{"material": "ErPt₃ on AlGaAs₂(001)", "family": "metallic compounds on III–V and II–VI semiconductors", "design": {"semiconductor": "AlGaAs2", "face": "(001)", "contact": "ErPt3"}, "name": "ErPt₃ on AlGaAs₂(001)", "semiconductor": "AlGaAs2", "semiconductor_face": "(001)", "contact": "ErPt3", "contact_structure": "relaxed from COD 1524324", "contact_space_group": "Pm-3m", "spin": "none, so any magnetic order is left out", "terminating_element": null, "segregated_element": null, "method": "Periodic cells of alternating semiconductor and contact, each with two interfaces and its own orientation of the contact, which takes the strain. The learned potential PET-MAD chose each cell's endings and arrangement. Our DFT code then relaxed all but the semiconductor's middle in r²SCAN (PAW, 480 eV). A barrier joins r²SCAN's Fermi level to the bulk's HSE06 band edges through the electrostatic potential in that middle, with spin–orbit coupling in the valence edge. It and the interface energy are means of the cell's two interfaces. The interface energy is against the bulk semiconductor and the strained contact, whose strain energy is the learned potential's, at the chemical potentials given, which are in the middle of any range that is left free, and against the pure element for any added atoms. That with no reservoir has each cell at the potentials that favour it least, of those that the two crystals allow with the difference between the two mixed elements held as given. A relaxation has settled once its forces are under 0.12 eV/Å and the next step promises under 0.03 eV, or once they are under 0.35 eV/Å and two steps have gained under 0.03 eV.", "check_against_measurements": {"summary": "This method failed its comparison with measurements on such contacts. Against 47 published barriers of cleanly laid contacts on III–V crystals, nearly all pure metals and two on an antimony-covered face, it was 0.30 eV off (root mean square), and 0.19 eV too low on average. The difference between two contacts on one crystal was 0.22 eV off, which is worse than the 0.17 eV of predicting none, though the difference between two semiconductors under one metal did beat that. These compounds, the ordered alloys and interface energies are unchecked. So these values are this method's, and aren't known to be a real contact's.", "properties": {}}, "known_limit": "Where our DFT code holds a lanthanide's 4f shell in the core, it uses pslibrary's PAW files with an added f projector. That projector was set by agreement with VASP, so a repeat in VASP isn't wholly independent.", "notes": ["arsenic's chemical potential is against its layers as r²SCAN relaxed them, which lie much further apart than in grey arsenic", "the 4f electrons of Er are held in the core, as for a trivalent atom", "every interface is clean and at 0 K; the search lets the outer 3 to 4 Å of each crystal mix, which for a reactive metal can take up most or all of the contact, as that may be only 11 Å thick", "the search is short and can miss the lowest arrangement, and the barriers have no image lowering or band bending", "the k-mesh is shifted to leave out the zone's centre, so states at a band's very edge aren't sampled; a negative barrier means that the Fermi level lies in the band, and its size is rough", "VASP supplied the band edges' small steps from the k-mesh to the true extrema, and the spin–orbit shift", "the learned potential was given Y in place of Er", "the two mixed elements' chemical potentials differ as the energies of formation of AlAs and GaAs do, or as nearly as the contact allows", "AlGaAs₂ is an ordered crystal, which stands for the alloy with equal parts", "a parent compound's calculated gap is 0.2 to 0.4 eV too narrow, so this crystal's is probably narrower than the real alloy's"], "caution": "Some of these results are doubtful; see the notes after them.", "electron_barrier_eV": 0.9, "hole_barrier_eV": 0.84, "hse06_band_gap_eV": 1.74, "interface_energy_J_per_m2": 0.6, "interface_energy_with_no_reservoir_J_per_m2": 1.51, "values_are": "means over the cells", "cells_without_a_result": 0, "barrier_standard_error_eV": 0.12, "barrier_standard_error_is": "from these cells' scatter", "chemical_potentials_against_the_elements_eV": {"Al": -0.79, "Ga": -0.45, "As": -0.45, "Er": -2.31, "Pt": -0.77}, "cells": [{"contact_face": "(100)", "contact_strains_percent": [-1.3, -1.3], "area_angstrom2": 64.5, "formula": "Al16As32Er16Ga16Pt40", "electron_barrier_eV": 0.78, "hole_barrier_eV": 0.96, "interface_energy_J_per_m2": 0.38, "rough_electron_barriers_at_the_semiconductors_upper_and_lower_faces_from_the_field_in_its_middle_eV": [0.67, 0.89], "k_mesh": [4, 4, 1], "largest_force_eV_per_angstrom": 0.022, "relaxation_settled": true, "thickest_mixed_layer_angstrom": 0.0, "contact_atoms": 56, "contact_atoms_over_3.6_angstrom_from_the_semiconductors": 40, "structure_from_the_learned_potential": {"lattice_angstrom": [[8.029, 0.0, 0.0], [0.0, 8.029, 0.0], [2.481, -3.964, 38.396]], "species": ["Pt", "Pt", "Pt", "Pt", "Pt", "Pt", "Pt", "Pt", "Pt", "Pt", "Pt", "Pt", "Er", "Er", "Er", "Er", "As", "As", "As", "As", "Al", "Al", "Al", "Al", "As", "As", "As", "As", "Ga", "Ga", "Ga", "Ga", "As", "As", "As", "As", "Al", "Al", "Al", "Al", "As", "As", "As", "As", "Ga", "Ga", "Ga", "Ga", "As", "As", "As", "As", "Al", "Al", "Al", "Al", "As", "As", "As", "As", "Ga", "Ga", "Ga", "Ga", "As", "As", "As", "As", "Al", "Al", "Al", "Al", "As", "As", "As", "As", "Ga", "Ga", "Ga", "Ga", "Er", "Er", "Er", "Er", "Pt", "Pt", "Pt", "Pt", "Pt", "Pt", "Pt", "Pt", "Pt", "Pt", "Pt", "Pt", "Pt", "Pt", "Pt", "Pt", "Er", "Er", "Er", "Er", "Pt", "Pt", "Pt", "Pt", "Pt", "Pt", "Pt", "Pt", "Pt", "Pt", "Pt", "Pt", "Er", "Er", "Er", "Er"], "cartesian_positions_angstrom": [[-0.011, 3.944, -15.677], [-0.011, 7.959, -15.676], [4.004, 7.959, -15.677], [1.996, 1.937, -15.675], [6.01, 5.952, -15.675], [4.004, 3.944, -15.675], [6.01, 1.937, -15.675], [1.996, 5.952, -15.674], [6.007, 7.951, -13.798], [6.011, 3.936, -13.798], [1.996, 7.951, -13.798], [1.989, 3.935, -13.798], [-0.012, 5.946, -13.28], [8.016, 1.927, -13.274], [4.002, 5.942, -13.273], [4.002, 1.932, -13.271], [6.022, 0.009, -11.406], [2.039, 4.023, -11.406], [2.005, 0.008, -11.406], [6.017, 4.023, -11.406], [6.022, 6.036, -9.962], [2.01, 6.035, -9.962], [6.022, 2.021, -9.962], [2.01, 2.021, -9.962], [0.001, 2.01, -8.532], [0.001, 6.023, -8.532], [4.016, 6.024, -8.529], [4.016, 2.008, -8.528], [0.002, 8.031, -7.098], [0.001, 4.016, -7.096], [4.016, 4.016, -7.096], [4.016, 8.031, -7.094], [6.025, 0.0, -5.672], [6.024, 4.015, -5.672], [2.009, 0.0, -5.672], [2.009, 4.015, -5.672], [6.022, 6.022, -4.256], [6.022, 2.007, -4.256], [2.007, 6.022, -4.256], [2.007, 2.007, -4.256], [0.0, 6.022, -2.844], [0.0, 2.007, -2.844], [4.015, 6.022, -2.844], [4.015, 2.007, -2.844], [0.0, 0.0, -1.422], [0.0, 4.015, -1.422], [4.015, 0.0, -1.422], [4.015, 4.015, -1.422], [6.022, 0.0, 0.0], [6.022, 4.015, 0.0], [2.007, 0.0, 0.0], [2.007, 4.015, 0.0], [6.022, 6.022, 1.411], [6.022, 2.007, 1.411], [2.007, 6.022, 1.411], [2.007, 2.007, 1.411], [0.0, 6.022, 2.822], [0.0, 2.007, 2.822], [4.015, 6.022, 2.822], [4.015, 2.007, 2.822], [0.0, 0.0, 4.245], [0.0, 4.015, 4.245], [4.015, 0.0, 4.245], [4.015, 4.015, 4.245], [6.024, -0.004, 5.686], [6.024, 4.011, 5.686], [2.009, -0.004, 5.686], [2.009, 4.011, 5.686], [6.012, 2.004, 7.08], [1.997, 6.018, 7.081], [1.998, 2.004, 7.08], [6.012, 6.018, 7.081], [4.004, 1.993, 8.542], [8.018, 1.993, 8.542], [4.003, 6.008, 8.542], [8.018, 6.008, 8.542], [4.246, 8.017, 9.987], [4.246, 4.002, 9.987], [0.231, 4.002, 9.987], [0.231, 8.017, 9.987], [2.458, 6.006, 12.058], [6.473, 6.006, 12.059], [2.459, 1.991, 12.059], [6.473, 1.991, 12.06], [4.472, 8.013, 12.339], [0.458, 3.999, 12.339], [4.472, 3.999, 12.339], [0.458, 8.013, 12.339], [6.479, 8.012, 14.286], [2.464, 8.012, 14.286], [2.464, 3.998, 14.286], [6.479, 3.998, 14.286], [0.458, 6.006, 14.286], [4.472, 1.991, 14.286], [4.472, 6.006, 14.286], [0.458, 1.991, 14.286], [4.472, 8.013, 16.42], [4.472, 3.998, 16.42], [0.457, 8.013, 16.42], [0.457, 3.998, 16.42], [2.465, 6.004, 16.408], [2.465, 1.989, 16.408], [6.48, 6.004, 16.408], [6.48, 1.989, 16.408], [2.468, 8.012, 18.505], [2.469, 3.997, 18.505], [6.483, 8.012, 18.505], [6.483, 3.997, 18.505], [4.475, 6.004, 18.505], [4.475, 1.989, 18.505], [0.461, 6.004, 18.505], [0.461, 1.989, 18.505], [4.477, 8.014, 20.594], [4.478, 3.999, 20.594], [0.463, 8.014, 20.594], [0.463, 3.999, 20.594], [2.469, 6.004, 20.604], [2.469, 1.99, 20.604], [6.484, 6.004, 20.604], [6.484, 1.989, 20.604]]}, "structure_relaxed_in_r2scan": {"lattice_angstrom": [[8.029, 0.0, 0.0], [0.0, 8.029, 0.0], [2.478, -3.981, 38.272]], "species": ["Pt", "Pt", "Pt", "Pt", "Pt", "Pt", "Pt", "Pt", "Pt", "Pt", "Pt", "Pt", "Er", "Er", "Er", "Er", "As", "As", "As", "As", "Al", "Al", "Al", "Al", "As", "As", "As", "As", "Ga", "Ga", "Ga", "Ga", "As", "As", "As", "As", "Al", "Al", "Al", "Al", "As", "As", "As", "As", "Ga", "Ga", "Ga", "Ga", "As", "As", "As", "As", "Al", "Al", "Al", "Al", "As", "As", "As", "As", "Ga", "Ga", "Ga", "Ga", "As", "As", "As", "As", "Al", "Al", "Al", "Al", "As", "As", "As", "As", "Ga", "Ga", "Ga", "Ga", "Er", "Er", "Er", "Er", "Pt", "Pt", "Pt", "Pt", "Pt", "Pt", "Pt", "Pt", "Pt", "Pt", "Pt", "Pt", "Pt", "Pt", "Pt", "Pt", "Er", "Er", "Er", "Er", "Pt", "Pt", "Pt", "Pt", "Pt", "Pt", "Pt", "Pt", "Pt", "Pt", "Pt", "Pt", "Er", "Er", "Er", "Er"], "cartesian_positions_angstrom": [[-0.005, 3.966, -15.658], [-0.005, 7.981, -15.679], [4.01, 7.98, -15.659], [2.002, 1.959, -15.688], [6.016, 5.973, -15.688], [4.009, 3.966, -15.678], [6.017, 1.959, -15.688], [2.002, 5.973, -15.688], [5.987, 7.978, -13.734], [6.046, 3.963, -13.734], [2.031, 7.978, -13.734], [1.972, 3.963, -13.733], [-0.005, 5.99, -13.543], [8.024, 1.937, -13.539], [4.01, 5.952, -13.539], [4.009, 1.975, -13.543], [6.374, -0.007, -11.391], [2.36, 4.008, -11.391], [1.649, -0.007, -11.392], [5.662, 4.008, -11.392], [6.022, 6.017, -9.97], [2.003, 6.018, -9.97], [6.017, 2.003, -9.97], [2.007, 2.002, -9.97], [-0.002, 2.045, -8.53], [-0.002, 5.974, -8.526], [4.012, 6.059, -8.53], [4.012, 1.959, -8.525], [-0.001, 8.026, -7.137], [-0.001, 4.009, -7.063], [4.013, 4.011, -7.136], [4.014, 8.024, -7.063], [6.038, -0.001, -5.672], [6.005, 4.013, -5.672], [1.99, -0.001, -5.672], [2.023, 4.013, -5.672], [6.022, 6.022, -4.256], [6.022, 2.007, -4.256], [2.007, 6.022, -4.256], [2.007, 2.007, -4.256], [0.0, 6.022, -2.844], [0.0, 2.007, -2.844], [4.015, 6.022, -2.844], [4.015, 2.007, -2.844], [0.0, 0.0, -1.422], [0.0, 4.015, -1.422], [4.015, 0.0, -1.422], [4.015, 4.015, -1.422], [6.022, 0.0, 0.0], [6.022, 4.015, 0.0], [2.007, 0.0, 0.0], [2.007, 4.015, 0.0], [6.022, 6.022, 1.411], [6.022, 2.007, 1.411], [2.007, 6.022, 1.411], [2.007, 2.007, 1.411], [0.0, 6.022, 2.822], [0.0, 2.007, 2.822], [4.015, 6.022, 2.822], [4.015, 2.007, 2.822], [0.0, 0.0, 4.245], [0.0, 4.015, 4.245], [4.015, 0.0, 4.245], [4.015, 4.015, 4.245], [6.021, -0.004, 5.676], [6.021, 4.011, 5.676], [2.007, -0.004, 5.676], [2.007, 4.011, 5.676], [6.018, 2.003, 7.093], [2.003, 6.017, 7.093], [2.003, 2.003, 7.093], [6.018, 6.017, 7.093], [4.009, 1.999, 8.54], [8.024, 1.999, 8.54], [4.009, 6.014, 8.54], [8.024, 6.013, 8.54], [4.228, 8.02, 10.005], [4.224, 4.005, 10.006], [0.214, 4.005, 10.005], [0.21, 8.02, 10.006], [2.47, 6.009, 12.192], [6.485, 6.009, 12.192], [2.47, 1.994, 12.192], [6.485, 1.994, 12.192], [4.481, 8.016, 12.337], [0.467, 4.002, 12.337], [4.481, 4.001, 12.338], [0.466, 8.016, 12.338], [6.485, 8.016, 14.292], [2.471, 8.016, 14.29], [2.471, 4.001, 14.292], [6.485, 4.001, 14.29], [0.465, 6.008, 14.302], [4.48, 1.994, 14.302], [4.48, 6.008, 14.302], [0.465, 1.994, 14.302], [4.476, 8.015, 16.385], [4.479, 4.001, 16.385], [0.464, 8.015, 16.384], [0.462, 4.001, 16.385], [2.471, 6.008, 16.387], [2.471, 1.993, 16.387], [6.486, 6.008, 16.387], [6.486, 1.994, 16.387], [2.472, 8.015, 18.454], [2.472, 4.0, 18.447], [6.487, 8.015, 18.447], [6.487, 4.001, 18.455], [4.479, 6.008, 18.45], [4.479, 1.993, 18.45], [0.464, 6.008, 18.45], [0.464, 1.993, 18.45], [4.479, 8.016, 20.514], [4.483, 4.001, 20.514], [0.468, 8.016, 20.514], [0.464, 4.001, 20.514], [2.473, 6.01, 20.51], [2.473, 1.992, 20.511], [6.488, 6.007, 20.511], [6.488, 1.995, 20.51]]}}, {"contact_face": "(100)", "contact_strains_percent": [-1.3, -1.3], "area_angstrom2": 80.6, "formula": "Al20As45Er20Ga20Pt49", "electron_barrier_eV": 1.02, "hole_barrier_eV": 0.72, "interface_energy_J_per_m2": 0.81, "k_mesh": [4, 4, 1], "largest_force_eV_per_angstrom": 0.07, "relaxation_settled": true, "thickest_mixed_layer_angstrom": 0.0, "contact_atoms": 69, "contact_atoms_over_3.6_angstrom_from_the_semiconductors": 50, "structure_from_the_learned_potential": {"lattice_angstrom": [[4.015, 8.029, 0.0], [-8.029, 4.015, 0.0], [3.116, 2.603, 39.893]], "species": ["Pt", "Pt", "Pt", "Pt", "Pt", "Pt", "Pt", "Pt", "Pt", "Pt", "Pt", "Pt", "Pt", "Pt", "Er", "Er", "Er", "Er", "Er", "As", "As", "As", "Pt", "As", "As", "Al", "Al", "Al", "Al", "Al", "As", "As", "As", "As", "As", "Ga", "Ga", "Ga", "Ga", "Ga", "As", "As", "As", "As", "As", "Al", "Al", "Al", "Al", "Al", "As", "As", "As", "As", "As", "Ga", "Ga", "Ga", "Ga", "Ga", "As", "As", "As", "As", "As", "Al", "Al", "Al", "Al", "Al", "As", "As", "As", "As", "As", "Ga", "Ga", "Ga", "Ga", "Ga", "As", "As", "As", "As", "As", "Al", "Al", "Al", "Al", "Al", "As", "As", "As", "As", "As", "Ga", "Ga", "Ga", "Ga", "Ga", "As", "As", "As", "As", "As", "Er", "Er", "Er", "Er", "Er", "Pt", "Pt", "Pt", "Pt", "Pt", "Pt", "Pt", "Pt", "Pt", "Pt", "Pt", "Pt", "Pt", "Pt", "Pt", "Pt", "Pt", "Pt", "Pt", "Er", "Er", "Er", "Er", "Er", "Pt", "Pt", "Pt", "Pt", "Pt", "Pt", "Pt", "Pt", "Pt", "Pt", "Pt", "Pt", "Pt", "Pt", "Pt", "Er", "Er", "Er", "Er", "Er"], "cartesian_positions_angstrom": [[0.132, 3.936, -15.794], [-1.88, 9.958, -15.796], [-2.697, 4.379, -15.773], [-5.454, 4.762, -15.77], [0.93, 9.578, -15.764], [-0.246, 1.142, -15.759], [0.509, 6.731, -15.749], [-4.676, 10.321, -15.75], [-2.323, 7.126, -15.754], [-5.064, 7.501, -15.74], [-0.723, 8.396, -13.829], [1.658, 5.103, -13.815], [-1.419, 2.767, -13.818], [-3.064, 11.505, -13.817], [2.157, 7.951, -13.621], [-4.23, 3.208, -13.586], [-3.529, 8.696, -13.552], [-6.62, 6.279, -13.55], [-1.161, 5.606, -13.55], [-5.694, 8.25, -11.548], [-1.9, 3.674, -11.54], [-6.32, 4.005, -11.513], [-3.95, 5.136, -11.472], [-0.937, 8.089, -11.4], [1.509, 8.028, -10.912], [-1.92, 6.0, -10.177], [-6.019, 6.164, -10.126], [-1.886, 10.077, -9.998], [1.958, 5.939, -9.793], [-2.049, 2.028, -9.719], [-3.986, 6.048, -8.64], [-3.944, 10.019, -8.578], [0.078, 2.023, -8.54], [-0.084, 5.911, -8.48], [-4.061, 2.11, -8.388], [-3.972, 12.034, -7.134], [-3.987, 8.041, -7.135], [-0.02, 8.002, -7.109], [-4.038, 4.122, -7.053], [-0.014, 3.968, -7.035], [-6.034, 4.034, -5.647], [2.034, 4.01, -5.679], [2.022, 8.022, -5.711], [-2.026, 4.016, -5.642], [-2.012, 8.019, -5.668], [-2.007, 10.037, -4.256], [-6.022, 6.022, -4.256], [2.007, 6.022, -4.256], [-2.007, 2.007, -4.256], [-2.007, 6.022, -4.256], [0.0, 10.037, -2.844], [-4.015, 6.022, -2.844], [-4.015, 10.037, -2.844], [0.0, 2.007, -2.844], [0.0, 6.022, -2.844], [-4.015, 4.015, -1.422], [-4.015, 8.029, -1.422], [0.0, 0.0, -1.422], [0.0, 4.015, -1.422], [0.0, 8.029, -1.422], [-6.022, 4.015, 0.0], [2.007, 4.015, 0.0], [2.007, 8.029, 0.0], [-2.007, 4.015, 0.0], [-2.007, 8.029, 0.0], [-2.007, 10.037, 1.411], [-6.022, 6.022, 1.411], [2.007, 6.022, 1.411], [-2.007, 2.007, 1.411], [-2.007, 6.022, 1.411], [0.0, 10.037, 2.822], [-4.015, 6.022, 2.822], [-4.015, 10.037, 2.822], [0.0, 2.007, 2.822], [0.0, 6.022, 2.822], [-4.015, 4.015, 4.245], [-4.015, 8.029, 4.245], [0.0, 0.0, 4.245], [0.0, 4.015, 4.245], [0.0, 8.029, 4.245], [-6.005, 4.052, 5.684], [2.026, 3.994, 5.674], [2.011, 8.037, 5.705], [-2.038, 4.01, 5.663], [-2.01, 7.994, 5.652], [-1.935, 10.024, 6.993], [2.02, 5.993, 7.073], [-2.141, 5.996, 7.081], [-2.004, 2.038, 7.107], [-5.971, 6.046, 7.156], [-0.101, 5.958, 8.353], [-3.902, 9.975, 8.392], [0.022, 2.07, 8.512], [-4.03, 2.055, 8.515], [-4.03, 6.052, 8.744], [-0.054, 7.962, 9.719], [-3.948, 11.995, 9.738], [-0.083, 4.099, 9.954], [-3.858, 8.195, 10.108], [-4.114, 3.95, 10.15], [2.007, 7.472, 10.887], [1.951, 5.017, 11.349], [-6.291, 4.377, 11.497], [-1.991, 3.725, 11.518], [-1.722, 7.896, 11.514], [-1.22, 5.767, 13.471], [-4.341, 3.323, 13.46], [-3.609, 8.981, 13.486], [-6.774, 6.522, 13.497], [2.043, 8.175, 13.568], [-0.811, 8.597, 13.754], [-7.151, 3.704, 13.758], [1.604, 5.298, 13.764], [-1.532, 2.926, 13.793], [-5.527, 4.972, 15.66], [-5.149, 7.706, 15.662], [-2.42, 7.32, 15.67], [-2.806, 4.573, 15.673], [0.405, 6.935, 15.686], [3.26, 6.528, 15.693], [-3.203, 1.742, 15.704], [-0.326, 1.329, 15.705], [-1.975, 10.161, 15.73], [0.033, 4.135, 15.73], [-1.569, 2.919, 17.827], [-3.98, 6.143, 17.791], [1.637, 5.343, 17.817], [-0.766, 8.551, 17.827], [-7.196, 3.734, 17.827], [-1.175, 5.738, 17.82], [-3.581, 8.948, 17.818], [2.039, 8.146, 17.8], [-4.382, 3.335, 17.824], [1.247, 2.526, 17.818], [0.039, 4.13, 19.912], [-2.376, 7.342, 19.911], [3.244, 6.54, 19.905], [-3.175, 1.723, 19.913], [-5.588, 4.936, 19.914], [-2.777, 4.534, 19.908], [-5.184, 7.74, 19.909], [0.434, 6.945, 19.909], [-1.972, 10.152, 19.915], [-0.365, 1.322, 19.911], [-1.565, 2.926, 22.001], [-3.988, 6.137, 21.999], [1.646, 5.33, 21.989], [-0.767, 8.548, 22.021], [-7.191, 3.736, 22.001], [-1.168, 5.735, 22.0], [-3.579, 8.95, 22.002], [2.045, 8.146, 22.002], [-4.384, 3.327, 22.004], [1.239, 2.524, 22.032]]}, "structure_relaxed_in_r2scan": {"lattice_angstrom": [[4.015, 8.029, 0.0], [-8.029, 4.015, 0.0], [3.142, 2.606, 39.67]], "species": ["Pt", "Pt", "Pt", "Pt", "Pt", "Pt", "Pt", "Pt", "Pt", "Pt", "Pt", "Pt", "Pt", "Pt", "Er", "Er", "Er", "Er", "Er", "As", "As", "As", "Pt", "As", "As", "Al", "Al", "Al", "Al", "Al", "As", "As", "As", "As", "As", "Ga", "Ga", "Ga", "Ga", "Ga", "As", "As", "As", "As", "As", "Al", "Al", "Al", "Al", "Al", "As", "As", "As", "As", "As", "Ga", "Ga", "Ga", "Ga", "Ga", "As", "As", "As", "As", "As", "Al", "Al", "Al", "Al", "Al", "As", "As", "As", "As", "As", "Ga", "Ga", "Ga", "Ga", "Ga", "As", "As", "As", "As", "As", "Al", "Al", "Al", "Al", "Al", "As", "As", "As", "As", "As", "Ga", "Ga", "Ga", "Ga", "Ga", "As", "As", "As", "As", "As", "Er", "Er", "Er", "Er", "Er", "Pt", "Pt", "Pt", "Pt", "Pt", "Pt", "Pt", "Pt", "Pt", "Pt", "Pt", "Pt", "Pt", "Pt", "Pt", "Pt", "Pt", "Pt", "Pt", "Er", "Er", "Er", "Er", "Er", "Pt", "Pt", "Pt", "Pt", "Pt", "Pt", "Pt", "Pt", "Pt", "Pt", "Pt", "Pt", "Pt", "Pt", "Pt", "Er", "Er", "Er", "Er", "Er"], "cartesian_positions_angstrom": [[0.096, 3.925, -15.712], [-1.912, 9.948, -15.716], [-2.729, 4.378, -15.703], [-5.506, 4.746, -15.694], [0.9, 9.571, -15.673], [-0.297, 1.139, -15.667], [0.501, 6.717, -15.662], [-4.71, 10.318, -15.665], [-2.34, 7.119, -15.693], [-5.099, 7.488, -15.68], [-0.75, 8.409, -13.729], [1.655, 5.092, -13.706], [-1.469, 2.752, -13.713], [-3.13, 11.475, -13.714], [2.108, 7.939, -13.602], [-4.286, 3.23, -13.606], [-3.547, 8.645, -13.591], [-6.672, 6.273, -13.58], [-1.166, 5.61, -13.585], [-5.616, 8.103, -11.519], [-2.0, 3.773, -11.528], [-6.256, 3.978, -11.491], [-3.946, 5.449, -11.63], [-0.896, 8.076, -11.344], [1.561, 7.992, -10.886], [-1.94, 6.032, -10.208], [-6.038, 6.053, -10.094], [-1.844, 10.062, -9.994], [2.026, 5.883, -9.801], [-2.072, 2.041, -9.746], [-3.98, 6.042, -8.635], [-3.9, 10.006, -8.567], [0.053, 2.031, -8.541], [-0.068, 5.898, -8.516], [-4.049, 2.096, -8.369], [-3.979, 12.033, -7.144], [-3.985, 8.021, -7.129], [-0.004, 7.976, -7.118], [-4.027, 4.121, -7.056], [-0.016, 3.976, -7.042], [-6.036, 4.035, -5.658], [2.031, 4.013, -5.68], [2.027, 8.019, -5.709], [-2.021, 4.016, -5.642], [-2.001, 8.016, -5.674], [-2.007, 10.037, -4.256], [-6.022, 6.022, -4.256], [2.007, 6.022, -4.256], [-2.007, 2.007, -4.256], [-2.007, 6.022, -4.256], [0.0, 10.037, -2.844], [-4.015, 6.022, -2.844], [-4.015, 10.037, -2.844], [0.0, 2.007, -2.844], [0.0, 6.022, -2.844], [-4.015, 4.015, -1.422], [-4.015, 8.029, -1.422], [0.0, 0.0, -1.422], [0.0, 4.015, -1.422], [0.0, 8.029, -1.422], [-6.022, 4.015, 0.0], [2.007, 4.015, 0.0], [2.007, 8.029, 0.0], [-2.007, 4.015, 0.0], [-2.007, 8.029, 0.0], [-2.007, 10.037, 1.411], [-6.022, 6.022, 1.411], [2.007, 6.022, 1.411], [-2.007, 2.007, 1.411], [-2.007, 6.022, 1.411], [0.0, 10.037, 2.822], [-4.015, 6.022, 2.822], [-4.015, 10.037, 2.822], [0.0, 2.007, 2.822], [0.0, 6.022, 2.822], [-4.015, 4.015, 4.245], [-4.015, 8.029, 4.245], [0.0, 0.0, 4.245], [0.0, 4.015, 4.245], [0.0, 8.029, 4.245], [-6.006, 4.054, 5.686], [2.024, 4.002, 5.675], [2.01, 8.05, 5.7], [-2.038, 4.018, 5.664], [-2.011, 8.01, 5.656], [-1.933, 10.034, 7.03], [2.029, 6.009, 7.082], [-2.138, 6.011, 7.095], [-2.015, 2.048, 7.125], [-5.975, 6.052, 7.165], [-0.088, 5.972, 8.355], [-3.905, 10.002, 8.426], [0.015, 2.087, 8.516], [-4.028, 2.068, 8.561], [-4.029, 6.067, 8.749], [-0.058, 7.959, 9.753], [-3.943, 12.036, 9.779], [-0.05, 4.113, 9.955], [-3.884, 8.206, 10.132], [-4.105, 3.986, 10.186], [2.011, 7.484, 10.919], [1.96, 5.017, 11.317], [-6.261, 4.473, 11.514], [-1.966, 3.855, 11.515], [-1.755, 7.823, 11.536], [-1.207, 5.753, 13.581], [-4.363, 3.3, 13.553], [-3.597, 8.971, 13.576], [-6.795, 6.496, 13.595], [2.049, 8.146, 13.61], [-0.797, 8.587, 13.7], [-7.156, 3.676, 13.705], [1.608, 5.265, 13.694], [-1.542, 2.899, 13.708], [-5.539, 4.948, 15.656], [-5.158, 7.707, 15.649], [-2.427, 7.308, 15.661], [-2.807, 4.543, 15.65], [0.417, 6.926, 15.663], [3.255, 6.529, 15.663], [-3.203, 1.721, 15.678], [-0.347, 1.324, 15.68], [-1.977, 10.141, 15.716], [0.026, 4.124, 15.704], [-1.574, 2.912, 17.761], [-3.985, 6.129, 17.74], [1.628, 5.338, 17.758], [-0.768, 8.538, 17.765], [-7.206, 3.723, 17.763], [-1.181, 5.731, 17.759], [-3.591, 8.938, 17.762], [2.035, 8.137, 17.748], [-4.384, 3.324, 17.77], [1.243, 2.518, 17.759], [0.031, 4.123, 19.826], [-2.382, 7.336, 19.832], [3.241, 6.528, 19.831], [-3.181, 1.721, 19.835], [-5.591, 4.928, 19.834], [-2.781, 4.53, 19.836], [-5.187, 7.732, 19.831], [0.429, 6.939, 19.832], [-1.979, 10.146, 19.827], [-0.367, 1.313, 19.833], [-1.557, 2.919, 21.905], [-4.0, 6.131, 21.907], [1.634, 5.323, 21.892], [-0.772, 8.542, 21.908], [-7.195, 3.73, 21.901], [-1.174, 5.728, 21.897], [-3.589, 8.943, 21.895], [2.045, 8.142, 21.894], [-4.388, 3.321, 21.9], [1.235, 2.518, 21.928]]}}], "notes_on_the_results": {"notes": ["in cell 2 the two interfaces together are rich in the semiconductor's anions, as the search could choose among a face's endings and add atoms; a real contact with fewer to draw on could have another barrier", "the search could add or remove atoms at the chemical potentials given, as if from a reservoir, and the interface energy includes what that gained; had the two crystals been their only source, with pure elements left over or the alloy's proportions shifted, the same cells would give 1.51 J/m², or less if those elements reacted in turn", "along (001) this ordered alloy is a stack of pure planes, and the search tried only three of each face's four endings, so which parent compound's layer meets the contact, and a surplus of up to a plane, may come from that limit or from only a slight preference"]}, "run_times": ["structure search with the learned potential PET-MAD, 3 runs (119 to 154 atoms): 374 to 989 s each on 16 vCPUs (AMD EPYC, Intel Xeon).", "r²SCAN relaxation in our DFT code, 2 runs (120 to 154 atoms): 228 to 312 s each on 16 vCPUs (Intel Xeon).", "r²SCAN single point in our DFT code (120 atoms): 1,444 s on 16 vCPUs (Intel Xeon).", "r²SCAN single point in our DFT code (154 atoms): 143 s on 60 vCPUs (Intel Xeon)."]}